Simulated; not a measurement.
{"formula": "V2Mn2Fe2GeSi", "space_group": "P-4m2", "property": "electric field gradients and quadrupole couplings", "method": {"name": "r²SCAN", "program": "dft", "known_error": "In our tests on 74 crystals, 83 quadrupole couplings of various elements lay typically 10% from the measured ones, and within 25% four times in five, though small ones can be far off."}, "notes": ["The gradients are for atoms at rest. Vzz is the tensor's principal value of largest size. A coupling is the size of eQVzz/h, for the isotope's tabulated quadrupole moment Q (Stone, IAEA, INDC(NDS)-0833, 2021). A site's number counts its element's sites in the structure's order.", "The remaining notes are on the crystal's structure and ground state.", "r²SCAN puts the magnetic metals Cr, Fe and Co too low in energy beside many of their compounds, so one that has been made can seem unstable, most of all where that element is among its competing phases."], "caution": "Some of these results are doubtful; see the notes after them.", "structure": {"cell": {"a": 3.978, "c": 5.632}, "sites": [["V", "1a", 0, 0, 0], ["V", "1c", 0.5, 0.5, 0.5], ["Mn", "2g", 0, 0.5, 0.2538], ["Fe", "2g", 0, 0.5, 0.7457], ["Ge", "1b", 0.5, 0.5, 0], ["Si", "1d", 0, 0, 0.5]], "relaxed_in": "r²SCAN", "starting_structure": "a calculated one from the Open Quantum Materials Database"}, "values": {"sites": {"V1": {"Vzz_1e21_V_per_m2": -0.59, "asymmetry": 0.0, "Vzz_axis": "along c", "isotope": "51V", "quadrupole_coupling_size_MHz": 0.746, "highest_NQR_line_MHz": 0.16}, "V2": {"Vzz_1e21_V_per_m2": 0.64, "asymmetry": 0.0, "Vzz_axis": "along c", "isotope": "51V", "quadrupole_coupling_size_MHz": 0.8, "highest_NQR_line_MHz": 0.172}, "Mn": {"Vzz_1e21_V_per_m2": -0.12, "asymmetry": 0.31, "isotope": "55Mn", "quadrupole_coupling_size_MHz": 0.994, "highest_NQR_line_MHz": 0.293}, "Fe": {"Vzz_1e21_V_per_m2": -0.19, "asymmetry": 0.46}, "Ge": {"Vzz_1e21_V_per_m2": 0.12, "asymmetry": 0.0, "isotope": "73Ge", "quadrupole_coupling_size_MHz": 0.56, "highest_NQR_line_MHz": 0.093}, "Si": {"Vzz_1e21_V_per_m2": -0.02}}}, "ground_state": {"method": "r²SCAN", "program": "dft", "energy_above_hull_meV_per_atom": 52, "magnetic_order": "none"}, "notes_on_the_results": {"notes": ["By Löwdin's projections, V1's d orbitals hold 3.93 electrons, and dxy + dx²−y² − (dxz + dyz)/2 − dz² is 0.00, with z along the axis of Vzz; V2's d orbitals hold 3.93 electrons, and dxy + dx²−y² − (dxz + dyz)/2 − dz² is 0.00, with z along the axis of Vzz. These counts move charge from anions to cations, so they compare only between sites with like neighbours, and to about 0.03 electron. A positive imbalance makes Vzz more positive, but uneven p orbitals, which aren't counted, often outweigh it.", "At Mn, Fe, Ge and Si, a coarser mesh of k-points may change the gradient by up to a quarter, or by 0.04 × 10²¹ V/m² where it is small.", "At Si the asymmetry comes out as 0.00. Only Vzz is given as a value, and it shows only that the gradient is near zero, since in a metal so small a one may be mostly the k-mesh's noise.", "The remaining notes are on the crystal's structure and ground state.", "The ground state's bands, in r²SCAN, touch or overlap only slightly, and that functional can close a real gap."]}, "run_times": {"this_property": ["r²SCAN single point with electric field gradients (8 atoms, 4,500 k-points): 28 s on 16 vCPUs (AMD EPYC).", "r²SCAN single point with electric field gradients (8 atoms, 2,048 k-points): 52 s on 4 vCPUs (AMD EPYC).", "r²SCAN single point (8 atoms, 972 k-points): 30 s on 4 vCPUs (AMD EPYC).", "Together these used 13 vCPU-minutes."]}}